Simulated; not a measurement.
{"material": "amorphous SiO₂/largely crystalline HfO₂ with an oxide layer of 75% Sr and 25% Te", "family": "dipole layers between amorphous silica and largely crystalline hafnia", "design": {"dopant": "Te", "codopant": "Sr", "share": 75}, "added_cations_1e14_per_cm2": {"Sr": 5.44, "Te": 1.81}, "method": "Learned potentials made this structure. NEP89 quenched the two films, and PET-MAD relaxed them, and then, with every mass set to 25 u, melted the middle of the stack at 5000 K, held it at 3200 K for 4.5 ps, cooled it to 1400 K in 9 ps and then to 100 K, and relaxed it. r²SCAN at 500 eV (PAW, Γ point, dipole correction) then relaxed it for up to 12 steps, towards 0.12 eV/Å. Atoms tagged 0 stayed where the potentials put them, and those tagged 2 moved as one body. The undoped stacks' and crystalline oxides' values were calculated beforehand in the DFT code, with the same PAW files. A threshold shift is the vacuum step of a blank, which is the same stack with a layer of HfO₂, less this stack's.", "check_against_measurements": "This method missed its check: for six elements, differences between mean shifts were 0.32 V off, where 0.25 was allowed and predicting no change gives 0.44. That supports a large change's direction, and not its size. The other quantities are unchecked. Measured with Sr alone, in other stacks: the most negative of five caps of unknown dose (Kirsch et al., Applied Physics Letters, 2008), whose shifts were 0.25 to 0.6 V in size (Sivasubramani et al., VLSI Symposium 2007). No measured shift was compared for Te.", "limits": "There is no silicon channel, gate metal or fixed charge, and the layer was put at the interface by hand. The potentials have no explicit long-range electrostatics. PET-MAD's energies favour large dipoles more than r²SCAN's do, so it probably exaggerates differences between layers. The slab's free faces can set its gap. The melt's height is fixed by an assumed volume for each oxide, which the added thickness mostly repeats.", "note": "This is one small glass. Its step scatters from glass to glass by 0.6 to 1.2 V, depending on the layer, so only the mean of many is a prediction. A state's shares are as the DFT code divides it among the atoms, and another division would give other shares.", "zero_of_the_shifts": "The blank only adds HfO₂ to HfO₂, which should shift nothing, yet its vacuum step lies 0.26 ± 0.05 V from that of the stack with no layer, for an unknown cause. So the zero of these shifts is unsure by about that much, and those from the blank were mostly more negative than the measured ones.", "threshold_shift_of_all_cells_V": {"mean": -1.175, "standard_error": 0.09, "cells": 128, "mean_from_the_stack_with_no_layer": -0.911}, "r2SCAN": {"vacuum_step_hafnia_less_silica_eV": -1.668, "slab_gap_eV": 3.545, "highest_filled_state_shares": {"Si": 0.04, "O": 0.94, "Hf": 0.0, "Te": 0.0, "Sr": 0.02}, "lowest_empty_state_shares": {"Si": 0.0, "O": 0.4, "Hf": 0.6, "Te": 0.0, "Sr": 0.0}, "threshold_shift_V": 0.707, "largest_force_left_eV_per_angstrom": 0.272, "dopants": {"Sr": {"effective_coordination_number": 5.53, "oxygen_bond_angstrom": 2.565, "share_of_its_oxygens_on_Si": 0.52, "share_of_its_oxygens_on_Hf": 0.48}, "Te": {"effective_coordination_number": 3.0, "oxygen_bond_angstrom": 1.914, "share_of_its_oxygens_on_Si": 0.33, "share_of_its_oxygens_on_Hf": 0.5}}, "Si_O_Si_bridges": 44, "oxygens_on_one_Si": 9, "O_O_bonds": 0}, "structure_from_the_learned_potentials": {"cell_angstrom": [10.5, 10.5, 29.0], "elements": "Si O Si O O Si Si O Si O O O O Si O Si O O O O Si O Si O O Si Si Si O O O O Si O O Si O O O Si O O O Si O Si O O O O O O O Si Si O O O O O O O Si Si Si O Si O O Si O O Hf Hf Hf Hf Hf O O O Hf Hf O Hf Hf O O O O O O Hf O O O O O O Hf Hf O Hf O O O O O O Hf O O O Hf O Hf O Hf Hf O O O O O Hf O Hf O O O O O Hf Hf O Hf Hf O O O O O O O O Te Te O O O O Sr O O O O Sr O Sr Sr Sr Sr O", "tags": "111100101001000000000101111000010101001010100010101100110001111111110011222122222111221121121212111112121112121222121121221212121221122121112122111111111111111111", "positions_angstrom": [[6.883, 4.73, 8.87], [4.97, 9.943, 14.175], [0.403, 0.171, 12.11], [1.019, 1.62, 12.276], [0.617, 8.298, 5.601], [5.634, 7.336, 8.281], [4.732, 3.321, 10.547], [6.863, 6.361, 8.731], [7.61, 7.544, 12.289], [8.092, 10.269, 7.677], [0.619, 5.64, 5.736], [5.159, 8.186, 9.55], [3.835, 1.949, 5.11], [0.667, 4.243, 6.567], [4.625, 6.351, 7.455], [8.202, 0.136, 6.082], [4.425, 3.103, 7.352], [7.179, 9.641, 5.271], [0.771, 4.534, 8.165], [8.822, 2.155, 8.311], [4.677, 1.736, 8.19], [5.445, 4.275, 9.455], [8.435, 2.931, 6.944], [0.512, 7.869, 9.839], [5.716, 2.85, 11.741], [2.802, 5.625, 11.381], [5.372, 9.427, 12.723], [1.352, 7.004, 6.197], [7.817, 1.752, 5.96], [5.42, 7.312, 5.109], [9.778, 3.491, 6.244], [0.518, 10.404, 10.386], [3.579, 0.453, 5.753], [9.248, 0.327, 12.455], [2.006, 3.444, 6.134], [3.815, 8.475, 10.385], [9.753, 10.49, 5.602], [1.272, 7.04, 7.83], [3.495, 6.983, 10.911], [5.799, 8.831, 5.675], [4.166, 9.415, 11.647], [2.869, 7.014, 5.648], [0.391, 6.37, 14.583], [7.788, 0.97, 8.725], [6.238, 1.427, 8.514], [0.658, 9.84, 6.098], [7.878, 4.108, 9.992], [2.009, 0.063, 5.544], [9.596, 5.906, 9.585], [0.725, 9.852, 7.707], [8.074, 0.613, 10.218], [8.234, 8.681, 11.294], [3.978, 0.544, 7.331], [3.627, 3.347, 5.956], [8.776, 5.177, 10.799], [2.701, 9.186, 9.458], [5.976, 8.555, 7.268], [4.214, 4.76, 5.357], [7.401, 4.099, 7.467], [1.504, 5.534, 10.379], [8.517, 7.415, 13.598], [4.069, 2.074, 9.69], [6.146, 3.114, 13.295], [0.632, 6.212, 9.109], [8.043, 10.272, 11.57], [2.406, 5.808, 12.914], [1.063, 9.305, 9.285], [7.683, 6.196, 11.429], [4.566, 9.791, 5.193], [4.319, 6.324, 5.853], [0.798, 9.381, 12.983], [3.505, 4.182, 11.161], [6.795, 4.382, 22.359], [9.382, 2.629, 23.458], [4.132, 9.631, 23.45], [2.49, 4.448, 18.087], [9.384, 9.629, 23.455], [8.235, 0.882, 23.883], [5.386, 6.13, 21.875], [2.664, 6.131, 22.07], [1.548, 4.382, 22.362], [5.168, 5.959, 19.715], [4.14, 4.117, 19.503], [0.391, 2.596, 19.738], [9.381, 6.128, 23.457], [5.426, 4.385, 23.834], [8.764, 9.346, 19.101], [1.42, 4.432, 20.22], [0.176, 7.884, 23.824], [2.382, 7.699, 16.108], [5.437, 1.251, 16.219], [1.548, 7.882, 22.354], [6.348, 6.094, 18.075], [8.234, 4.382, 23.886], [3.635, 9.088, 18.726], [0.175, 4.377, 23.831], [3.863, 3.158, 17.069], [1.355, 0.823, 20.288], [2.228, 7.832, 18.065], [2.282, 6.029, 14.998], [4.265, 1.119, 19.366], [6.797, 7.877, 22.355], [6.939, 4.448, 13.666], [2.661, 2.634, 22.074], [9.581, 1.19, 19.168], [4.427, 5.442, 15.463], [6.134, 7.862, 20.118], [0.137, 2.624, 21.876], [5.455, 2.642, 19.767], [7.916, 6.128, 22.064], [3.534, 6.339, 18.631], [5.383, 2.64, 21.874], [6.799, 0.882, 22.356], [2.661, 9.632, 22.062], [0.14, 9.804, 19.639], [5.424, 0.883, 23.823], [7.804, 0.759, 18.373], [5.138, 9.818, 19.742], [8.235, 7.875, 23.883], [9.536, 4.093, 19.321], [7.911, 2.634, 22.069], [2.985, 7.886, 23.881], [6.967, 2.698, 18.365], [4.132, 2.633, 23.46], [1.026, 7.888, 20.092], [1.546, 0.882, 22.356], [6.667, 0.854, 20.258], [2.985, 0.88, 23.881], [1.045, 6.075, 18.121], [0.134, 9.633, 21.87], [5.426, 7.882, 23.827], [7.514, 7.949, 18.322], [7.87, 4.622, 18.281], [2.984, 4.385, 23.891], [4.134, 6.132, 23.46], [0.011, 5.956, 19.769], [5.384, 9.628, 21.867], [6.377, 9.737, 18.163], [8.022, 8.033, 16.492], [6.601, 4.484, 20.236], [0.141, 6.127, 21.877], [1.579, 2.663, 18.206], [0.175, 0.877, 23.83], [7.908, 9.629, 22.073], [5.187, 3.722, 15.887], [6.702, 0.395, 15.152], [8.198, 0.845, 16.446], [7.083, 1.921, 13.981], [8.736, 6.49, 19.071], [9.77, 4.556, 11.876], [0.74, 2.952, 10.417], [6.074, 7.911, 12.754], [0.982, 9.497, 17.872], [1.89, 4.562, 16.165], [6.565, 10.416, 12.198], [6.735, 6.512, 15.154], [4.702, 3.045, 14.142], [10.125, 8.54, 15.329], [0.249, 7.197, 12.261], [3.046, 0.806, 17.32], [9.45, 4.298, 14.371], [8.264, 4.77, 16.435]]}, "structure_after_r2SCAN": {"cell_angstrom": [10.5, 10.5, 29.0], "elements": "Si O Si O O Si Si O Si O O O O Si O Si O O O O Si O Si O O Si Si Si O O O O Si O O Si O O O Si O O O Si O Si O O O O O O O Si Si O O O O O O O Si Si Si O Si O O Si O O Hf Hf Hf Hf Hf O O O Hf Hf O Hf Hf O O O O O O Hf O O O O O O Hf Hf O Hf O O O O O O Hf O O O Hf O Hf O Hf Hf O O O O O Hf O Hf O O O O O Hf Hf O Hf Hf O O O O O O O O Te Te O O O O Sr O O O O Sr O Sr Sr Sr Sr O", "tags": "111100101001000000000101111000010101001010100010101100110001111111110011222122222111221121121212111112121112121222121121221212121221122121112122111111111111111111", "positions_angstrom": [[6.844, 4.726, 8.858], [4.954, 9.416, 14.282], [0.333, 0.176, 12.081], [1.025, 1.578, 12.277], [0.617, 8.298, 5.601], [5.634, 7.336, 8.281], [4.62, 3.382, 10.497], [6.863, 6.361, 8.731], [7.555, 7.507, 12.235], [8.092, 10.269, 7.677], [0.619, 5.64, 5.736], [5.134, 8.228, 9.517], [3.835, 1.949, 5.11], [0.667, 4.243, 6.567], [4.625, 6.351, 7.455], [8.202, 0.136, 6.082], [4.425, 3.103, 7.352], [7.179, 9.641, 5.271], [0.771, 4.534, 8.165], [8.822, 2.155, 8.311], [4.677, 1.736, 8.19], [5.382, 4.323, 9.431], [8.435, 2.931, 6.944], [0.373, 7.881, 9.766], [5.522, 2.97, 11.762], [2.732, 5.694, 11.35], [5.311, 9.299, 12.743], [1.352, 7.004, 6.197], [7.817, 1.752, 5.96], [5.42, 7.312, 5.109], [9.778, 3.491, 6.244], [0.43, 10.402, 10.371], [3.579, 0.453, 5.753], [9.183, 0.377, 12.457], [2.006, 3.444, 6.134], [3.793, 8.494, 10.364], [9.753, 10.49, 5.602], [1.272, 7.04, 7.83], [3.503, 6.977, 10.827], [5.799, 8.831, 5.675], [4.122, 9.424, 11.644], [2.869, 7.014, 5.648], [0.286, 6.54, 14.503], [7.788, 0.97, 8.725], [6.238, 1.427, 8.514], [0.658, 9.84, 6.098], [7.8, 4.068, 9.996], [2.009, 0.063, 5.544], [9.546, 5.833, 9.486], [0.725, 9.852, 7.707], [7.95, 0.584, 10.238], [8.213, 8.698, 11.328], [3.978, 0.544, 7.331], [3.627, 3.347, 5.956], [8.781, 5.111, 10.73], [2.628, 9.176, 9.484], [5.976, 8.555, 7.268], [4.214, 4.76, 5.357], [7.401, 4.099, 7.467], [1.416, 5.624, 10.387], [8.36, 7.404, 13.616], [4.03, 2.089, 9.67], [5.846, 3.384, 13.299], [0.58, 6.212, 9.069], [7.96, 10.282, 11.616], [2.361, 5.927, 12.879], [0.996, 9.308, 9.278], [7.77, 6.182, 11.386], [4.566, 9.791, 5.193], [4.319, 6.324, 5.853], [0.685, 9.369, 12.947], [3.349, 4.215, 11.069], [6.48, 4.938, 22.251], [9.068, 3.185, 23.35], [3.817, 10.187, 23.342], [2.316, 4.987, 18.135], [9.07, 10.184, 23.347], [7.921, 1.438, 23.775], [5.071, 6.686, 21.767], [2.35, 6.687, 21.962], [1.234, 4.938, 22.254], [4.925, 6.544, 19.643], [3.808, 4.755, 19.696], [0.122, 3.135, 19.628], [9.067, 6.684, 23.349], [5.112, 4.941, 23.726], [8.486, 9.909, 19.084], [1.134, 4.978, 20.13], [-0.139, 8.44, 23.716], [2.122, 8.074, 15.984], [5.023, 1.549, 16.083], [1.234, 8.438, 22.246], [6.098, 6.69, 17.989], [7.92, 4.938, 23.778], [3.386, 9.629, 18.563], [-0.14, 4.933, 23.724], [3.965, 3.745, 17.38], [1.064, 1.355, 20.187], [1.988, 8.34, 17.92], [2.172, 6.346, 14.929], [3.942, 1.642, 19.33], [6.483, 8.433, 22.248], [6.611, 4.742, 13.623], [2.347, 3.19, 21.966], [9.365, 1.73, 18.973], [4.316, 5.83, 15.46], [5.875, 8.429, 20.048], [-0.178, 3.18, 21.768], [5.086, 3.226, 19.58], [7.602, 6.684, 21.956], [3.322, 6.891, 18.514], [5.068, 3.196, 21.766], [6.484, 1.438, 22.248], [2.347, 10.188, 21.954], [-0.112, 10.33, 19.512], [5.11, 1.439, 23.715], [7.533, 1.314, 18.369], [4.854, 10.356, 19.631], [7.921, 8.431, 23.775], [9.286, 4.64, 19.203], [7.596, 3.189, 21.961], [2.67, 8.441, 23.773], [6.71, 3.243, 18.292], [3.818, 3.189, 23.352], [0.772, 8.427, 19.986], [1.231, 1.437, 22.248], [6.358, 1.428, 20.146], [2.67, 1.436, 23.773], [0.819, 6.58, 18.018], [-0.181, 10.189, 21.762], [5.111, 8.438, 23.719], [7.28, 8.508, 18.233], [7.6, 5.178, 18.226], [2.67, 4.941, 23.783], [3.819, 6.688, 23.352], [-0.242, 6.505, 19.657], [5.07, 10.183, 21.759], [6.12, 10.277, 18.075], [7.835, 8.606, 16.42], [6.322, 5.041, 20.113], [-0.174, 6.683, 21.769], [1.379, 3.198, 18.162], [-0.139, 1.433, 23.722], [7.593, 10.185, 21.966], [5.07, 4.139, 15.858], [6.443, 0.738, 15.214], [7.825, 1.396, 16.407], [6.766, 2.186, 13.968], [8.488, 7.045, 18.985], [9.764, 4.512, 11.823], [0.83, 2.981, 10.471], [5.982, 7.791, 12.516], [0.716, 9.979, 17.738], [1.907, 4.932, 16.182], [6.513, 10.364, 12.349], [6.362, 7.161, 15.131], [4.409, 3.415, 14.171], [10.007, 8.731, 15.186], [0.129, 7.222, 12.155], [2.753, 1.351, 17.246], [9.035, 4.775, 14.301], [7.947, 5.316, 16.377]]}, "run_times": ["melt and quench of 2 cells with the learned potential PET-MAD, 64 runs (162 atoms): 2,706 to 5,179 s each on 4 vCPUs (AMD EPYC, Intel Xeon).", "r²SCAN relaxation, 128 runs (162 atoms): 121 to 1,333 s each on 16 vCPUs (AMD EPYC, Intel Xeon).", "HSE06 single point, 4 runs (162 atoms): 609 to 1,243 s each on 16 vCPUs (AMD EPYC, Intel Xeon)."]}